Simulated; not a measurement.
{"formula": "Sc12Co6Sn", "space_group": "Im-3", "property": "magnetic ground state among collinear orders", "method": {"name": "r²SCAN", "program": "dft", "known_error": "On metals of V to Ni other than oxides and halides in our tests, it told rightly whether a magnet has a net moment or is an antiferromagnet in 82 of 96, made strong magnets' net moments 14% too large on average, and gave moments to 13 of 22 that have no magnetic order. Its competing phases and elements may have used any of our builds. Put on one zero, their energies agreed within 0.13 meV per atom in nine of ten, but about one magnetic run in fifty ended in another state."}, "notes": ["The moments are spins alone, and a site's is that within a sphere whose radius is about 0.4 of its atom's shortest bond.", "The values with spin–orbit coupling rest on a further run, with no atom moved and the spins started along c. All the others leave it out.", "The polarisation is averaged over about 0.1 eV.", "Moments that are too large can reverse the polarisation's sign, as they do in iron.", "r²SCAN puts the magnetic metals Cr, Fe and Co too low in energy beside many of their compounds, so one that has been made can seem unstable, most of all where that element is among its competing phases.", "In our tests r²SCAN made most magnetic metals' net moments too large, a few by over half. A weak moment can be several times too large, and even a large one may not be real."], "caution": "Some of these results are doubtful; see the notes after them.", "structure": {"cell": {"a": 8.982}, "sites": [["Sc", "24g", 0, 0.198, 0.2969], ["Co", "12e", 0.1186, 0, 0.5], ["Sn", "2a", 0, 0, 0]], "relaxed_in": "r²SCAN", "starting_structure": "a calculated one from the Alexandria database"}, "values": {"magnetic_order": "ferrimagnetic", "kind_of_order_is_decided_in_this_method": true, "net_moment_μB_per_formula_unit": 0.47, "magnetisation_T": 0.015, "site_moments_μB": {"Sc": -0.13, "Co": 0.7}, "spin_polarisation_at_fermi_level_percent": 15, "with_spin_orbit": {"sizes_of_spin_moments_μB": {"Co": 0.71}, "net_spin_moment_μB_per_formula_unit": 0.6}, "without_it_on_the_same_k_points": {"sizes_of_spin_moments_μB": {"Co": 0.72}, "net_spin_moment_μB_per_formula_unit": 0.6}, "list_of_orders": [{"order": "parallel spins on Co", "energy_meV_per_magnetic_atom": 0}, {"order": "spins opposed in 1/3 of the Co–Co pairs at 3.59 Å", "energy_meV_per_magnetic_atom": 7.6}, {"order": "spins opposed in all of the Co–Co pairs at 3.59 Å (0.2 μB on Co)", "energy_meV_per_magnetic_atom": 12.9}, {"order": "no moments", "energy_meV_per_magnetic_atom": 13.2}]}, "ground_state": {"method": "r²SCAN", "program": "dft", "energy_above_hull_meV_per_atom": 37}, "notes_on_the_results": {"notes": ["By their coarse meshes of k-points, the list's energies can be several meV off.", "The sites' moments are largely cancelled by an opposed spin that is spread over the other atoms and between them.", "This is the lowest state found from seven collinear starts. The list's distances and energies, per Co, are from rougher runs with fewer k-points, on the structure relaxed from parallel spins. With the two compared states relaxed and with the full k-points, the best other state whose large spins aren't parallel lies 6.2 meV per Co higher."]}}